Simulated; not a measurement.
{"formula": "Cu2CdSiTe4", "space_group": "I-42m", "property": "surface energy and band edges", "of": {"face": "(0 0 1)", "termination": "half a plane of Cu, with 2 Te at 1.36 Å beneath it as cut"}, "method": {"name": "r²SCAN+rVV10 on a slab, with HSE06 for the band edges that are marked so", "program": "dft", "known_error": "In our tests on ten faces, ionisation energies were on average 0.4 eV off in HSE06 and 0.8 in r²SCAN, and up to 1.1 and 1.7 too low (MgO), and seven faces' affinities 0.3 and 0.4 eV off on average, and up to 0.9 and 1.2; the surface energy is untested."}, "notes": ["The cut leaves half of one plane on each side, and a face that ends in a whole plane can have very different values.", "The cut breaks 10.7 Cu–Te (2.56 Å) bonds per nm², for the two new faces together.", "The slab is bare and stoichiometric. A learned potential (PET-OMat) chose its cut and starting positions, from which r²SCAN+rVV10 relaxed it, with its middle held. A reconstruction may have been missed.", "The remaining notes are on the crystal's structure and ground state.", "r²SCAN+rVV10 puts Cu's and Ag's filled d levels too high, so such a compound's gap is typically 0.6 to 1.1 eV too narrow, and can close.", "With spin–orbit coupling a gap in r²SCAN+rVV10 is usually too narrow, so it needn't be nearer the real one than the gap without."], "caution": "Some of these results are doubtful; see the notes after them.", "values": {"surface_energy_J_per_m2": 0.45, "ionisation_energy_eV": 4.6, "electron_affinity_eV": 3.85, "ionisation_energy_hse06_eV": 4.93, "electron_affinity_hse06_eV": 3.64, "gap_at_face_eV": 0.75, "tensile_surface_stress_averaged_over_directions_N_per_m": 0.1, "outer_atoms_move_out_from_slab_middle_A": {"Cu": -1.26}}, "structure": {"cell": {"a": 6.117, "c": 11.784}, "sites": [["Cu", "4d", 0, 0.5, 0.25], ["Cd", "2a", 0, 0, 0], ["Si", "2b", 0, 0, 0.5], ["Te", "8i", 0.2299, 0.2299, 0.3651]], "relaxed_in": "r²SCAN+rVV10", "starting_structure": "a calculated one from the Materials Project", "slab": {"atoms": 32, "thickness_A": 23.6, "surface_cell": {"a": 6.12, "b": 6.12, "gamma": 90.0}}}, "ground_state": {"method": "r²SCAN+rVV10", "program": "dft", "energy_above_hull_meV_per_atom": 6, "magnetic_order": "none"}, "notes_on_the_results": {"notes": ["Relaxing moves Cu atoms by up to 1.3 Å, so the values are of a face that has rearranged, and may no longer end as it was cut.", "The values leave out spin–orbit coupling, which takes the crystal's gap from 0.75 to 0.58 eV, and can move both band edges."]}, "run_times": {"this_property": ["The learned potential PET-OMat, first guess at the structure, which DFT may not use (8 atoms): 10 s on 4 vCPUs (AMD EPYC).", "The learned potential PET-OMat, screening and relaxations of candidate slabs, 3 runs (at most 128 atoms): from 43 s (1 face) to 3.1 min (12 faces) on 16 vCPUs (Intel Xeon), summing to 5.0 min.", "r²SCAN+rVV10 relaxation in a fixed cell, 11 runs (cell with vacuum): from 88 s (24 atoms, 25 k-points, 3 steps) to 30 min (64 atoms, 8 k-points, 4 steps) on 16 vCPUs (AMD EPYC), summing to 2.1 h.", "r²SCAN+rVV10 single point, 19 runs: from 29 s (24 atoms, 9 k-points, cell with vacuum) to 14 min (64 atoms, 12 k-points, cell with vacuum) on 16 vCPUs, summing to 81 min.", "r²SCAN+rVV10 single point, 5 runs: from 17 s (8 atoms, 128 k-points) to 67 s (24 atoms, 9 k-points, cell with vacuum) on 4 vCPUs (AMD EPYC), summing to 3.5 min.", "r²SCAN+rVV10 single point (64 atoms, 40 k-points, cell with vacuum): 9.9 min on 32 vCPUs (AMD EPYC).", "r²SCAN+rVV10 single point with band energies, 4 runs (cell with vacuum): from 3.5 min (40 atoms, 16 k-points, bands at 20 k-points) to 31 min (64 atoms, 12 k-points, bands at 17 k-points) on 16 vCPUs (AMD EPYC), summing to 53 min.", "r²SCAN+rVV10 single point with band energies, 2 runs (8 atoms, bands at 1 k-point): 11 s (75 k-points) and 12 s (5×5×5 k-mesh) on 4 vCPUs (AMD EPYC).", "HSE06 single point with band energies (8 atoms, 75 k-points, bands at 3 k-points): 56 s on 16 vCPUs (AMD EPYC).", "HSE06 single point, 3 runs (24 atoms, 9 k-points, cell with vacuum): 4.6 to 13 min each on 16 vCPUs (AMD EPYC), summing to 23 min.", "HSE06 single point, 2 runs (48 atoms, 6 k-points, cell with vacuum): 33 min to 3.1 h each on 32 vCPUs (AMD EPYC).", "Together these used 199 vCPU-hours.", "These runs were for 5 cuts of its faces together."]}}